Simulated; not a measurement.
{"formula": "Gd3CuO6", "space_group": "P-1", "property": "altermagnetism and spin splitting", "method": {"name": "r²SCAN", "program": "dft", "known_error": "Its classing of a given order agreed with a second analysis for all 137 antiferromagnets in our tests, so it is as sure as the calculated order and structure."}, "notes": ["These values belong to the calculated collinear order, which may well not be the real one, and another order would have others.", "The remaining notes are on the crystal's structure and ground state.", "r²SCAN can choose the wrong magnetic order, or give one to a crystal that really has none."], "structure": {"cell": {"a": 3.682, "b": 5.452, "c": 6.824, "alpha": 91.61, "beta": 102.54, "gamma": 91.09}, "sites": [["Gd", "1a", 0, 0, 0], ["Gd", "2i", 0.3907, 0.4715, 0.728], ["Cu", "1b", 0, 0, 0.5], ["O", "2i", 0.1238, 0.796, 0.308], ["O", "2i", 0.1424, 0.2783, 0.3778], ["O", "2i", 0.4861, 0.7436, 0.9848]], "relaxed_in": "r²SCAN", "starting_structure": "a calculated one, made by putting other elements into a structure from the Materials Project or the Crystallography Open Database and relaxing it with the learned potential PET-OMat"}, "values": {"is_altermagnet": false, "largest_spin_moment_within_a_sphere_μB": 6.85}, "ground_state": {"method": "r²SCAN", "program": "dft", "energy_above_hull_meV_per_atom": 14, "magnetic_order": "antiferromagnetic"}, "notes_on_the_results": {"notes": ["In the calculated order, spins are parallel out to 3.40 Å, and opposed in all of the Gd2–Gd2 pairs at 3.63 Å and in all of the Gd1–Gd2 pairs at 3.66 Å. An element's sites are numbered as they come in the structure. The real crystal's pattern can be another.", "It isn't an altermagnet, since a translation takes one spin's atoms to the other's, which makes the two spins' bands the same at every k-point. None of the orders that were searched is one.", "The remaining notes are on the crystal's structure and ground state.", "At its size, the gap in r²SCAN is typically 20 to 40% too narrow, by our tests, and can be under half the real one."]}}